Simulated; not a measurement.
{"formula": "C18H36N8O8S2", "space_group": "P-1", "property": "electric field gradients and quadrupole couplings", "method": {"name": "r²SCAN+rVV10", "program": "dft", "known_error": "In our tests on 74 crystals, 83 quadrupole couplings of various elements lay typically 10% from the measured ones, and within 25% four times in five, though small ones can be far off."}, "notes": ["The gradients are for atoms at rest. Vzz is the tensor's principal value of largest size. A coupling is the size of eQVzz/h, for the isotope's tabulated quadrupole moment Q (Stone, IAEA, INDC(NDS)-0833, 2021). A site's number counts its element's sites in the structure's order.", "Our tests had no ²H, and no ¹⁴N in a molecule. Where water or a CH₃, NH₃ or NH₄ group turns, a measured coupling is an average, and can be far smaller.", "The remaining notes are on the crystal's structure and ground state.", "The gap in r²SCAN+rVV10 is typically 20 to 30% too narrow, by our tests."], "caution": "Some of these results are doubtful; see the notes after them.", "values": {"sites": {"C1": {"Vzz_1e21_V_per_m2": 0.57, "asymmetry": 0.65}, "C2": {"Vzz_1e21_V_per_m2": -0.73, "asymmetry": 0.94}, "C3": {"Vzz_1e21_V_per_m2": 2.61, "asymmetry": 0.88}, "C4": {"Vzz_1e21_V_per_m2": 0.64, "asymmetry": 0.82}, "C5": {"Vzz_1e21_V_per_m2": -0.45, "asymmetry": 0.45}, "C6": {"Vzz_1e21_V_per_m2": 4.08, "asymmetry": 0.62}, "C7": {"Vzz_1e21_V_per_m2": 2.4, "asymmetry": 0.7}, "C8": {"Vzz_1e21_V_per_m2": 4.2, "asymmetry": 0.6}, "C9": {"Vzz_1e21_V_per_m2": 0.62, "asymmetry": 0.56}, "H1": {"Vzz_1e21_V_per_m2": -0.31, "asymmetry": 0.5, "isotope": "2H", "quadrupole_coupling_size_MHz": 0.022, "highest_NQR_line_MHz": 0.019}, "H2": {"Vzz_1e21_V_per_m2": 0.29, "asymmetry": 0.98, "isotope": "2H", "quadrupole_coupling_size_MHz": 0.02, "highest_NQR_line_MHz": 0.02}, "H3": {"Vzz_1e21_V_per_m2": 2.74, "asymmetry": 0.04, "isotope": "2H", "quadrupole_coupling_size_MHz": 0.189, "highest_NQR_line_MHz": 0.144}, "H4": {"Vzz_1e21_V_per_m2": 2.67, "asymmetry": 0.28, "isotope": "2H", "quadrupole_coupling_size_MHz": 0.185, "highest_NQR_line_MHz": 0.152}, "H5": {"Vzz_1e21_V_per_m2": 2.75, "asymmetry": 0.02, "isotope": "2H", "quadrupole_coupling_size_MHz": 0.19, "highest_NQR_line_MHz": 0.143}, "H6": {"Vzz_1e21_V_per_m2": 2.78, "asymmetry": 0.03, "isotope": "2H", "quadrupole_coupling_size_MHz": 0.192, "highest_NQR_line_MHz": 0.145}, "H7": {"Vzz_1e21_V_per_m2": 2.76, "asymmetry": 0.02, "isotope": "2H", "quadrupole_coupling_size_MHz": 0.19, "highest_NQR_line_MHz": 0.144}, "H8": {"Vzz_1e21_V_per_m2": 3.09, "asymmetry": 0.2, "isotope": "2H", "quadrupole_coupling_size_MHz": 0.214, "highest_NQR_line_MHz": 0.171}, "H9": {"Vzz_1e21_V_per_m2": 2.62, "asymmetry": 0.03, "isotope": "2H", "quadrupole_coupling_size_MHz": 0.181, "highest_NQR_line_MHz": 0.137}, "H10": {"Vzz_1e21_V_per_m2": 3.23, "asymmetry": 0.18, "isotope": "2H", "quadrupole_coupling_size_MHz": 0.223, "highest_NQR_line_MHz": 0.177}, "H11": {"Vzz_1e21_V_per_m2": 2.68, "asymmetry": 0.05, "isotope": "2H", "quadrupole_coupling_size_MHz": 0.185, "highest_NQR_line_MHz": 0.141}, "H12": {"Vzz_1e21_V_per_m2": 2.74, "asymmetry": 0.03, "isotope": "2H", "quadrupole_coupling_size_MHz": 0.189, "highest_NQR_line_MHz": 0.144}, "H13": {"Vzz_1e21_V_per_m2": 2.96, "asymmetry": 0.2, "isotope": "2H", "quadrupole_coupling_size_MHz": 0.205, "highest_NQR_line_MHz": 0.164}, "H14": {"Vzz_1e21_V_per_m2": 2.66, "asymmetry": 0.03, "isotope": "2H", "quadrupole_coupling_size_MHz": 0.184, "highest_NQR_line_MHz": 0.139}, "H15": {"Vzz_1e21_V_per_m2": 2.48, "asymmetry": 0.23, "isotope": "2H", "quadrupole_coupling_size_MHz": 0.171, "highest_NQR_line_MHz": 0.138}, "H16": {"Vzz_1e21_V_per_m2": 2.68, "asymmetry": 0.05, "isotope": "2H", "quadrupole_coupling_size_MHz": 0.185, "highest_NQR_line_MHz": 0.141}, "H17": {"Vzz_1e21_V_per_m2": 2.84, "asymmetry": 0.21, "isotope": "2H", "quadrupole_coupling_size_MHz": 0.196, "highest_NQR_line_MHz": 0.157}, "H18": {"Vzz_1e21_V_per_m2": 3.13, "asymmetry": 0.19, "isotope": "2H", "quadrupole_coupling_size_MHz": 0.216, "highest_NQR_line_MHz": 0.173}, "H19": {"Vzz_1e21_V_per_m2": 2.71, "asymmetry": 0.04, "isotope": "2H", "quadrupole_coupling_size_MHz": 0.187, "highest_NQR_line_MHz": 0.142}, "O1": {"Vzz_1e21_V_per_m2": -13.4, "asymmetry": 0.4, "isotope": "17O", "quadrupole_coupling_size_MHz": 8.29, "highest_NQR_line_MHz": 2.41}, "O2": {"Vzz_1e21_V_per_m2": 11.0, "asymmetry": 0.31, "isotope": "17O", "quadrupole_coupling_size_MHz": 6.8, "highest_NQR_line_MHz": 2.0}, "O3": {"Vzz_1e21_V_per_m2": -13.8, "asymmetry": 0.25, "isotope": "17O", "quadrupole_coupling_size_MHz": 8.53, "highest_NQR_line_MHz": 2.53}, "O4": {"Vzz_1e21_V_per_m2": 10.8, "asymmetry": 0.43, "isotope": "17O", "quadrupole_coupling_size_MHz": 6.67, "highest_NQR_line_MHz": 1.93}, "N1": {"Vzz_1e21_V_per_m2": -6.27, "asymmetry": 0.47, "Vzz_axis": "at 89° to the line to its nearest atom, an H", "isotope": "14N", "quadrupole_coupling_size_MHz": 3.1, "highest_NQR_line_MHz": 2.69}, "N2": {"Vzz_1e21_V_per_m2": -7.84, "asymmetry": 0.5, "Vzz_axis": "at 89° to the line to its nearest atom, an H", "isotope": "14N", "quadrupole_coupling_size_MHz": 3.87, "highest_NQR_line_MHz": 3.38}, "N3": {"Vzz_1e21_V_per_m2": -6.48, "asymmetry": 0.63, "Vzz_axis": "at 89° to the line to its nearest atom, an H", "isotope": "14N", "quadrupole_coupling_size_MHz": 3.2, "highest_NQR_line_MHz": 2.9}, "N4": {"Vzz_1e21_V_per_m2": -6.56, "asymmetry": 0.55, "Vzz_axis": "at 88° to the line to its nearest atom, an H", "isotope": "14N", "quadrupole_coupling_size_MHz": 3.24, "highest_NQR_line_MHz": 2.88}, "S": {"Vzz_1e21_V_per_m2": 21.3, "asymmetry": 0.58, "isotope": "33S", "quadrupole_coupling_size_MHz": 35.8, "highest_NQR_line_MHz": 18.9}}}, "structure": {"cell": {"a": 5.275, "b": 10.332, "c": 11.717, "alpha": 73.23, "beta": 87.79, "gamma": 88.4}, "sites": [["C", "2i", 0.0232, 0.748, 0.0717], ["C", "2i", 0.0699, 0.5961, 0.1115], ["C", "2i", 0.0969, 0.737, 0.4026], ["C", "2i", 0.129, 0.626, 0.7653], ["C", "2i", 0.161, 0.4738, 0.818], ["C", "2i", 0.2272, 0.8305, 0.9917], ["C", "2i", 0.298, 0.9391, 0.2607], ["C", "2i", 0.346, 0.8342, 0.6269], ["C", "2i", 0.3642, 0.6858, 0.6919], ["H", "1a", 0, 0, 0], ["H", "1f", 0.5, 0, 0.5], ["H", "2i", -0.0024, 0.786, 0.1497], ["H", "2i", -0.0189, 0.9363, 0.3626], ["H", "2i", 0.0361, 0.3519, 0.2914], ["H", "2i", 0.113, 0.5597, 0.034], ["H", "2i", 0.0937, 0.6738, 0.8367], ["H", "2i", 0.1097, 0.1144, 0.2475], ["H", "2i", 0.1563, 0.2277, 0.9749], ["H", "2i", 0.1436, 0.3905, 0.4849], ["H", "2i", 0.2052, 0.4296, 0.7447], ["H", "2i", 0.237, 0.5728, 0.1666], ["H", "2i", 0.236, 0.2206, 0.5126], ["H", "2i", 0.3261, 0.4518, 0.8752], ["H", "2i", 0.3881, 0.1261, 0.1518], ["H", "2i", 0.4137, 0.6319, 0.626], ["H", "2i", 0.3914, 0.0696, 0.8436], ["H", "2i", 0.5041, 0.7735, 0.2586], ["H", "2i", 0.4728, 0.3277, 0.25], ["O", "2i", 0.1777, 0.9077, 0.6534], ["O", "2i", 0.1939, 0.9612, 0.9615], ["O", "2i", 0.4136, 0.7765, 0.9562], ["O", "2i", 0.4834, 0.1208, 0.4564], ["N", "2i", 0.1069, 0.2914, 0.5254], ["N", "2i", 0.1199, 0.8726, 0.3439], ["N", "2i", 0.264, 0.0709, 0.2173], ["N", "2i", 0.4922, 0.8761, 0.2246], ["S", "2i", 0.303, 0.6141, 0.3892]], "relaxed_in": "r²SCAN+rVV10", "starting_structure": "a measured one from the Crystallography Open Database"}, "ground_state": {"method": "r²SCAN+rVV10", "program": "dft", "energy_above_hull_meV_per_atom": 99, "magnetic_order": "none"}, "notes_on_the_results": {"notes": ["By Löwdin's projections, N2's p orbital along the axis of Vzz holds 1.60 electrons, and the two across it 1.24 each on average; N3's p orbital along the axis of Vzz holds 1.62 electrons, and the two across it 1.30 each on average; N4's p orbital along the axis of Vzz holds 1.63 electrons, and the two across it 1.30 each on average. These counts move charge from anions to cations, so they compare only between sites with like neighbours, and to about 0.03 electron. In our tests such counts followed large changes of a gradient, but not always those of about 10%.", "Where the asymmetry is near 1, Vzz's sign and axis say little.", "The remaining notes are on the crystal's structure and ground state.", "Its volume ends 7% smaller than in the measured structure from which it began. The calculation leaves out thermal and zero-point expansion."]}, "run_times": {"this_property": ["r²SCAN+rVV10 single point with electric field gradients (72 atoms, 72 k-points): 28 s on 16 vCPUs (AMD EPYC).", "r²SCAN+rVV10 single point (72 atoms, 72 k-points): 44 s on 16 vCPUs (AMD EPYC).", "Together these used 19 vCPU-minutes."]}}